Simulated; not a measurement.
{"formula": "CsEu2F7", "space_group": "C2/m", "property": "relaxed structure and formation energy", "method": {"name": "r²SCAN", "program": "dft", "known_error": "On oxides and halides in our tests, it missed measured formation enthalpies by 0.07 eV per atom and volumes by 1% on average."}, "notes": ["A learned potential took the relaxation's first steps, and DFT finished it. No distortion of lower symmetry was looked for, except any that an order of spins or orbitals brings, so the crystal may be unstable against one.", "A label such as F1 counts that element's sites, in the structure's order.", "The formation energy is relative to bcc Cs, distorted bcc Eu (antiferromagnetic in r²SCAN) and F₂ molecules.", "r²SCAN puts Eu's filled 4f levels too high, which narrows the gap of a compound of divalent Eu or closes it, and its volume can be 5% too small. It also binds trivalent Eu too weakly, by about 0.6 eV for each Eu atom beyond its usual error, in our test against measurement.", "Beside the open 4f shell of trivalent Ce, Eu or Yb, the gap in r²SCAN usually opens at the 4f levels, and was 4 to 8 times too narrow in our tests on five oxides.", "r²SCAN can choose the wrong magnetic order, or give one to a crystal that really has none."], "caution": "Some of these results are doubtful; see the notes after them.", "structure": {"cell": {"a": 13.603, "b": 8.956, "c": 6.883, "beta": 117.2}, "sites": [["Cs", "4i", 0.2313, 0, 0.4654], ["Eu", "8j", 0.0947, 0.2498, 0.8073], ["F", "4g", 0, 0.2071, 0], ["F", "4i", 0.0919, 0, 0.7675], ["F", "4i", 0.3965, 0, 0.1928], ["F", "8j", 0.084, 0.2649, 0.4608], ["F", "8j", 0.2285, 0.2732, 0.1605]], "relaxed_in": "r²SCAN", "before_relaxation": {"source": "a calculated one, made by putting other elements into a structure from the Materials Project or the Crystallography Open Database and relaxing it with the learned potential PET-OMat", "space_group": "Cmmm", "cell": {"a": 7.324, "b": 11.824, "c": 4.551}, "sites": [["Cs", "2a", 0, 0, 0], ["Eu", "4j", 0, 0.3077, 0.5], ["F", "2c", 0.5, 0, 0.5], ["F", "4i", 0, 0.2975, 0], ["F", "8q", 0.1897, 0.1473, 0.5]]}}, "values": {"formation_energy_eV_per_atom": -3.782, "cohesive_energy_eV_per_atom": 4.9, "band_gap_eV": 0.74, "gap_is_direct": false, "least_direct_gap_eV": 0.75, "density_g_per_cm3": 5.07, "volume_Å3_per_atom": 18.65, "magnetic_order": "ferromagnetic", "kind_of_order_is_decided_in_this_method": false, "net_moment_μB_per_formula_unit": 12.0, "dimensions_of_bonding": 3, "is_polar": false, "nearest_neighbours_Å": {"Eu–F": 2.24, "Cs–F": 3.1}, "neighbours": {"Cs": "12 F at 3.10 to 3.79 Å [1 more F at 3.93 Å]", "Eu": "7 F at 2.24 to 2.33 Å [EuF₇ pentagonal bipyramid]", "F1": "2 Eu at 2.26 Å (161° apart) and 2 Cs at 3.79 Å", "F2 and F3": "2 Eu at 2.24 to 2.25 Å (167 to 174° apart) and 1 Cs at 3.39 to 3.53 Å", "F4 and F5": "2 Eu at 2.29 to 2.33 Å (112° apart) and 2 Cs at 3.10 to 3.21 Å"}, "shortest_distances_of_other_pairs_Å": {"Eu–Eu": 3.82}}, "notes_on_the_results": {"notes": ["The crystal's relaxation began in space group Cmmm with 10 atoms in the primitive cell, and didn't keep that symmetry.", "Through its 7 F, Eu shares edges with 2 Eu, and corners with 3 Eu. That count leaves out Cs.", "No energy above the hull was calculated in this method.", "Its Eu has a moment of about 6 μB, which marks it as trivalent, or nearly so. The real trivalent ion has no moment in its ground state, since its orbital moment, which is left out here, cancels its spin. r²SCAN also puts its one empty majority-spin 4f level at or just above the Fermi level, which closes any real gap or makes it far too narrow.", "The magnetic order is undecided, since the lowest states are too close to rank with confidence.", "The band gap is indirect, from the zone-boundary point k = (1, 0, −0.5) to the zone-boundary point k = (0, 0, 0.5). Both edges of the gap belong to the majority spin. The least direct gap within one spin lies at a point near k = (0.33, 0, −0.57). Here k is in the reciprocal axes of the conventional cell.", "The f electrons can settle in several states here, and a plain start needn't reach the lowest. So after a first relaxation and search of the magnetic orders, the DFT code searched for it, on coarse settings and with no symmetry imposed. The r²SCAN structure and order were then found again, starting from that search's orbitals. A lower state may still exist, as in a larger cell. Each search of the orbitals was also tried with a negligible U, of 10⁻⁶ eV, which can change where it ends. The crystal isn't compared with competing phases, since their orbitals weren't searched in that way."]}, "run_times": {"relaxation_and_ground_state": ["r²SCAN single point, 35 runs (spin-polarised): from 20 s (10 atoms, 120 k-points, light settings) to 63 min (40 atoms, 60 k-points) on 4 vCPUs, summing to 5.9 h.", "r²SCAN single point, 13 runs (20 atoms, spin-polarised): from 10 s (60 k-points, light settings) to 1.9 min (105 k-points) on 16 vCPUs, summing to 7.7 min.", "r²SCAN single point (20 atoms, 60 k-points, spin-polarised): 3.3 min on 8 vCPUs (Intel Xeon).", "r²SCAN relaxation, 3 runs (spin-polarised): from 42 s to 2.3 min (both of those: 20 atoms, 60 k-points, 3 steps) on 16 vCPUs, summing to 3.7 min.", "r²SCAN relaxation (20 atoms, 60 k-points, spin-polarised, 19 steps): 84 min on 4 vCPUs (Intel Xeon).", "r²SCAN search for the lowest filling of the orbitals, 2 runs (20 atoms, 9 k-points, spin-polarised, light settings): 84 s to 5.9 min each on 8 vCPUs (Intel Xeon).", "r²SCAN search for the lowest filling of the orbitals, 4 runs (spin-polarised, light settings): from 84 s to 9.3 min (both of those: 40 atoms, 4 k-points) on 4 vCPUs (Intel Xeon), summing to 16 min.", "r²SCAN single point with band energies (20 atoms, 120 k-points, bands at 128 k-points, spin-polarised): 5.0 min on 16 vCPUs (Intel Xeon).", "r²SCAN single point with band energies (20 atoms, 120 k-points, bands at 43 k-points, spin-polarised): 9.1 min on 4 vCPUs (Intel Xeon).", "Together these used 37 vCPU-hours."]}}